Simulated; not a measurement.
{"formula": "C16H16CuN2O10", "space_group": "P-1", "property": "magnetic ground state among collinear orders", "method": {"name": "r²SCAN+rVV10", "program": "dft", "known_error": "On insulators without a U in our tests, it told rightly whether a magnet has a net moment or is an antiferromagnet in 124 of 135, missed measured ordered moments by 0.4 μB on average, and gave an order to 9 of 22 that really have none. Its competing phases and elements may have used any of our builds. Put on one zero, their energies agreed within 0.13 meV per atom in nine of ten, but about one magnetic run in fifty ended in another state."}, "notes": ["The moments are spins alone, and a site's is that within a sphere whose radius is about 0.4 of its atom's shortest bond.", "A label such as O3 counts that element's sites, in the structure's order.", "Without a U, the gap in r²SCAN+rVV10 of a compound with moments on an open d shell can be several times too narrow."], "caution": "Some of these results are doubtful; see the notes after them.", "structure": {"cell": {"a": 5.086, "b": 7.134, "c": 11.856, "alpha": 94.19, "beta": 92.04, "gamma": 100.44}, "sites": [["N", "2i", 0.0349, 0.723, 0.5391], ["H", "2i", 0.0084, 0.5398, 0.9063], ["H", "2i", 0.2491, 0.6988, 0.8375], ["H", "2i", 0.3507, 0.5217, 0.919], ["H", "2i", 0.3262, 0.9683, 0.416], ["H", "2i", 0.427, 0.7953, 0.033], ["H", "2i", 0.4217, 0.4227, 0.5807], ["H", "2i", 0.431, 0.157, 0.273], ["H", "2i", 0.4557, 0.6523, 0.2266], ["Cu", "1a", 0, 0, 0], ["C", "2i", 0.0375, 0.2329, 0.5725], ["C", "2i", 0.0722, 0.9425, 0.2648], ["C", "2i", 0.1379, 0.8981, 0.3737], ["C", "2i", 0.1774, 0.1496, 0.7924], ["C", "2i", 0.212, 0.6213, 0.9134], ["C", "2i", 0.2595, 0.0863, 0.217], ["C", "2i", 0.2864, 0.3214, 0.6248], ["C", "2i", 0.3541, 0.2801, 0.7317], ["O", "2i", 0.134, 0.3786, 0.4087], ["O", "2i", 0.2373, 0.7485, 0.0134], ["O", "2i", 0.246, 0.1168, 0.8932], ["O", "2i", 0.263, 0.7896, 0.5795], ["O", "2i", 0.2464, 0.1388, 0.1197]], "relaxed_in": "r²SCAN+rVV10", "starting_structure": "a measured one from the Crystallography Open Database"}, "values": {"magnetic_order": "ferromagnetic", "kind_of_order_is_decided_in_this_method": false, "net_moment_μB_per_formula_unit": 1.0, "magnetisation_T": 0.028, "site_moments_μB": {"Cu": 0.68, "O3": 0.05, "O5": 0.05}, "list_of_orders": [{"order": "spins opposed in none of the Cu–Cu pairs at 5.09 Å, all at 7.13 Å and all at 11.86 Å", "energy_meV_per_magnetic_atom": 0.0}, {"order": "spins opposed in none of the Cu–Cu pairs at 5.09 Å, all at 7.13 Å and none at 11.86 Å", "energy_meV_per_magnetic_atom": 0.0}, {"order": "spins opposed in none of the Cu–Cu pairs at 5.09 Å, none at 7.13 Å and all at 11.86 Å", "energy_meV_per_magnetic_atom": 0.0}, {"order": "parallel spins", "energy_meV_per_magnetic_atom": 0}, {"order": "spins opposed in all of the Cu–Cu pairs at 5.09 Å, none at 7.13 Å and none at 11.86 Å", "energy_meV_per_magnetic_atom": 0.2}]}, "ground_state": {"method": "r²SCAN+rVV10", "program": "dft", "energy_above_hull_meV_per_atom": 378}, "notes_on_the_results": {"notes": ["By their coarse meshes of k-points, the list's energies can be several meV off.", "The lowest orders that were compared lie within 1 meV per magnetic atom of each other, so in this method the crystal would order only below about 10 K, if at all, unless other pairs of spins couple more strongly.", "Its volume ends 8% smaller than in the measured structure from which it began. The calculation leaves out thermal and zero-point expansion.", "The magnetic order is undecided, since the lowest states are too close to rank with confidence. One of them has opposed spins and no net moment, and the values are for another.", "This is the lowest state found from nine collinear starts. The list's distances and energies, per Cu, are from rougher runs with fewer k-points, on the structure relaxed from parallel spins. With the full k-points, and relaxed only where that promised a gain, the best other state lies within 0.1 meV per Cu of it. The list leaves out further states, from +0.2 up."]}}